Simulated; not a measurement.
{"formula": "ZnSiSb2", "space_group": "I-42d", "property": "shifts of the vibrations at Γ with pressure", "method": {"name": "harmonic modes at Γ, from force constants by displacements in r²SCAN+rVV10, in cells with 2% less and more volume, with the shape and atoms relaxed", "program": "The DFT code, with our own scripts for the modes and their slopes", "known_error": "In our tests on 14 insulators without moments, half of 62 measured slopes, all under 10 cm⁻¹ per GPa, were met within 0.4, and nine in ten within 1.1."}, "notes": ["A Grüneisen parameter is −d ln ν/d ln V, and a slope is that times the frequency over the bulk modulus, both at zero pressure and 0 K.", "In our tests, two codes' Grüneisen parameters differed by up to 0.15 for lines above 170 cm⁻¹, and mostly by up to 0.4 for those from 90 to 150, and none under 90 was compared. For a line near 90 cm⁻¹ that pressure softens fast, they were −5.9 and −4.4.", "Polar modes are taken at their transverse frequencies.", "The values leave out spin–orbit coupling.", "The remaining notes are on the crystal's structure and ground state.", "Without spin–orbit coupling, a narrow gap in r²SCAN+rVV10 of a compound of Sb, Te, Hg or Tl can be too wide as well as too narrow.", "With spin–orbit coupling a gap in r²SCAN+rVV10 is usually too narrow, so it needn't be nearer the real one than the gap without."], "structure": {"cell": {"a": 6.038, "c": 11.898}, "sites": [["Zn", "4a", 0, 0, 0], ["Si", "4b", 0, 0, 0.5], ["Sb", "8d", 0.2541, 0.25, 0.125]], "relaxed_in": "r²SCAN+rVV10", "starting_structure": "a calculated one from the Alexandria database"}, "values": {"highest_mode_slope_cm-1_per_GPa": 6.6, "highest_mode_gruneisen_parameter": 1.14, "least_gruneisen_parameter_of_modes_from_50_cm-1": -1.6, "modes": [{"frequency_cm-1": 58, "symmetry": "E", "allowed_in": "Raman and infrared", "gruneisen_parameter": -1.6, "slope_cm-1_per_GPa": -1.6, "kinetic_energy_and_motion": "Sb 63%, Zn 34%"}, {"frequency_cm-1": 88, "symmetry": "B2", "allowed_in": "Raman and infrared", "gruneisen_parameter": 0.0, "slope_cm-1_per_GPa": 0.0, "kinetic_energy_and_motion": "Sb 63%, Zn 27%"}, {"frequency_cm-1": 89, "symmetry": "B1", "allowed_in": "Raman", "gruneisen_parameter": -0.1, "slope_cm-1_per_GPa": -0.1, "kinetic_energy_and_motion": "Sb 56%, Zn 39%"}, {"frequency_cm-1": 90, "symmetry": "E", "allowed_in": "Raman and infrared", "gruneisen_parameter": -0.2, "slope_cm-1_per_GPa": -0.4, "kinetic_energy_and_motion": "Sb 80%"}, {"frequency_cm-1": 145, "symmetry": "A1", "allowed_in": "Raman", "gruneisen_parameter": 1.3, "slope_cm-1_per_GPa": 3.1, "kinetic_energy_and_motion": "Sb 100%"}, {"frequency_cm-1": 145, "symmetry": "A2", "allowed_in": "neither Raman nor infrared", "gruneisen_parameter": 1.3, "slope_cm-1_per_GPa": 3.2, "kinetic_energy_and_motion": "Sb 100%"}, {"frequency_cm-1": 162, "symmetry": "A2", "allowed_in": "neither Raman nor infrared", "gruneisen_parameter": 1.2, "slope_cm-1_per_GPa": 3.4, "kinetic_energy_and_motion": "Sb 100%"}, {"frequency_cm-1": 180, "symmetry": "E", "allowed_in": "Raman and infrared", "gruneisen_parameter": 1.77, "slope_cm-1_per_GPa": 5.3, "kinetic_energy_and_motion": "Zn 77%, Sb 20%; stretches Zn–Sb"}, {"frequency_cm-1": 196, "symmetry": "B1", "allowed_in": "Raman", "gruneisen_parameter": 1.6, "slope_cm-1_per_GPa": 5.2, "kinetic_energy_and_motion": "Zn 61%, Sb 39%; stretches Zn–Sb"}, {"frequency_cm-1": 201, "symmetry": "E", "allowed_in": "Raman and infrared", "gruneisen_parameter": 1.85, "slope_cm-1_per_GPa": 6.2, "kinetic_energy_and_motion": "Zn 60%, Sb 40%; stretches Zn–Sb"}, {"frequency_cm-1": 206, "symmetry": "B2", "allowed_in": "Raman and infrared", "gruneisen_parameter": 1.65, "slope_cm-1_per_GPa": 5.7, "kinetic_energy_and_motion": "Zn 53%, Sb 47%; stretches Zn–Sb"}, {"frequency_cm-1": 328, "symmetry": "B2", "allowed_in": "Raman and infrared", "gruneisen_parameter": 1.26, "slope_cm-1_per_GPa": 6.9, "kinetic_energy_and_motion": "Si 82%, Sb 18%; stretches Si–Sb"}, {"frequency_cm-1": 330, "symmetry": "E", "allowed_in": "Raman and infrared", "gruneisen_parameter": 1.31, "slope_cm-1_per_GPa": 7.3, "kinetic_energy_and_motion": "Si 89%; stretches Si–Sb"}, {"frequency_cm-1": 344, "symmetry": "B1", "allowed_in": "Raman", "gruneisen_parameter": 1.18, "slope_cm-1_per_GPa": 6.8, "kinetic_energy_and_motion": "Si 94%; stretches Si–Sb"}, {"frequency_cm-1": 346, "symmetry": "E", "allowed_in": "Raman and infrared", "gruneisen_parameter": 1.14, "slope_cm-1_per_GPa": 6.6, "kinetic_energy_and_motion": "Si 86%; stretches Si–Sb"}], "bulk_modulus_GPa": 60, "percent_change_of_axes_for_1_percent_of_volume": {"a": 0.34, "c": 0.32}}, "ground_state": {"method": "r²SCAN+rVV10", "program": "dft", "energy_above_hull_meV_per_atom": 40, "magnetic_order": "none"}, "notes_on_the_results": {"notes": ["A separate calculation of its harmonic spectrum, by frozen waves, found no imaginary mode at its own wavevectors."]}, "run_times": {"this_property": ["r²SCAN+rVV10 relaxation in a fixed cell, 5 runs (8 atoms, 200 k-points): from 6 s (1 step) to 12 s (3 steps) on 16 vCPUs (AMD EPYC), summing to 37 s.", "r²SCAN+rVV10 finite-difference Γ-point phonons with their ground state, 4 runs (8 atoms): from 26 s (5×5×5 k-mesh) to 2.4 min (432 k-points) on 16 vCPUs, summing to 6.0 min.", "Together these used 1.8 vCPU-hours."]}}